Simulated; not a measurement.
{"material": "amorphous TiO₂", "defect": "Sn in place of Ti", "method": "These results are calculated by density functional theory, in the hybrid HSE06 unless a key names another functional. The film is modelled by 6 periodic cells, with no surface, which were chosen from 8 for a low energy and a wide gap. First the learned potential PET-MAD-S 1.6 quenched them from the melt at about 50 K/ps, with springs to keep hot anions from pairing. r²SCAN then aged each by keeping whichever of over 100 local disturbances lowered it, and r²SCAN+rVV10 relaxed it to zero stress. Plain r²SCAN then relaxed its atoms once more. Each site is a random Ti atom of a cell. The film only relaxes about the defect, and isn't melted or annealed with it, so an impurity that was there during growth may be bonded otherwise. Our plane-wave PAW DFT code relaxed each charge at fixed volume and spin, first in r²SCAN (500 eV) from distorted starts and from the neighbouring charges' structures, and then in HSE06 (450 eV) from the best of those, at Γ. Spin–orbit coupling and zero-point motion are left out. Charged cells have Kumagai and Oba's correction, and vertical levels that of Gake et al., both in our own code, with the film's dielectric constants from perturbation theory in r²SCAN, at Γ in one to three of its cells.", "known_error": "In our tests, mostly on vacancies, H and main-group guests in oxides and nitrides, a site's thermodynamic level in HSE06 moved by 0.05 eV in VASP at the same structures (root mean square), by 0.2 in a cell four times as large, and by 0.2 with 60% more starts, which moved a mean of six sites by 0.1. Most hardly moved, and a few by 1 eV or more. Those starts moved HSE06's vertical levels by 0.4 eV, and formation energies in both HSE06 and r²SCAN by 0.2, apart from two sites in Si₃N₄. Where we compared them, HSE06's gaps of such cells lay from about 1.5 eV under measured ones (SiO₂ and AlN) to about 1 over (Nb₂O₅), so whether a level near an edge is in a real film's gap isn't settled.", "check_against_measurements": "In HSE06, eleven vertical levels in amorphous oxides were 0.9 eV from measured absorption, photoemission and detrapping energies (root mean square), which misses our bar of 0.6, though an absorption also has the attraction that these leave out. The error in a change was 1.2 eV, against 2.1 for predicting none. HSE06's thermodynamic levels in two silicate glasses failed against redox potentials in melts: under 80% of pairs were in order, and changes were worse than predicting none. A melt compensates each charge and these cells don't, and the errors follow the defect's charge, by about 1 eV for each unit.", "definitions": "A level is the Fermi level at which two relaxed charges are equal in energy, whatever barrier lies between them. A vertical level keeps the atoms of its first charge, and has no attraction between electron and hole. Each method's edges are its own highest filled and lowest empty levels of the same cell with nothing added. They can be tail states, and they and the film's own traps can lie on the miscoordinated atoms that a fast quench leaves. U is the level at which a charge gains an electron less that at which it loses one. It is given only at sites where every carrier is on or beside the defect, and the spin on the Sn changes in both steps with no bond between anions made or broken, so its mean needn't be the difference of the mean levels. A carrier counts as spread if under about half of it lies in a sphere of 15 atoms' volume. So small a cell can't hold a shallow, hydrogen-like state. A state with no unpaired electron is spin-restricted. Each method has its own state of each charge, which is the lowest that it found, except that one with a spread carrier has to be 0.7 eV lower to count, and one with a carrier trapped elsewhere 0.5 eV. Charges that weren't tried can be lower, as the film itself can trap further carriers. A bond is any contact within 0.45 Å of the covalent radii's sum that no third atom bridges at over 80°. Formation energies have the Fermi level at the method's own valence edge, and exchange atoms with grey Sn and ω-Ti. They leave out what the glass itself gained, where undoing the defect shows a gain. If the Sn held all the change, its formal valence would be the charge plus 4. An atom's spin or share is that in its Voronoi cell.", "charges_tried": ["+1", "0", "−1", "−2"], "site": "4 of 6", "place_angstrom": [1.69, 1.22, 5.97], "bonds_of_the_Ti_that_was_there_in_r2scan": "O at 1.89, O at 1.99, O at 2.01, O at 2.10, O at 2.10, O at 2.10, O at 2.16 Å", "the_host_cells_atoms_by_number_of_bonds_in_r2scan": {"O": {"2": 16, "3": 46, "4": 10}, "Ti": {"4": 2, "5": 7, "6": 22, "7": 5}}, "structure_before_relaxing_made_from_the_r2scan_host": {"lattice_angstrom": [[10.589, 0.21, 0.247], [0.209, 10.843, 0.093], [0.248, 0.098, 10.787]], "positions_angstrom": {"O1": [4.36, 4.48, 0.69], "O2": [4.4, 3.55, 3.91], "O3": [6.6, 5.68, 9.8], "O4": [8.26, 1.69, 6.59], "O5": [0.23, 1.23, 9.55], "O6": [7.53, 3.65, 0.26], "O7": [5.27, 7.75, 9.95], "O8": [6.3, 8.4, 4.4], "O9": [2.71, 1.0, 9.96], "O10": [9.65, 1.86, 1.42], "O11": [5.15, 6.38, 3.42], "O12": [9.17, 4.1, 5.79], "O13": [9.73, 1.47, 4.36], "O14": [2.16, 7.64, 7.29], "O15": [6.7, 1.44, 4.33], "O16": [5.92, 8.26, 1.43], "O17": [1.65, 4.91, 0.65], "O18": [1.21, 3.0, 5.16], "O19": [9.97, 8.36, 7.82], "O20": [5.02, 11.01, 8.32], "O21": [1.53, 2.36, 2.55], "O22": [9.52, 4.67, 0.93], "O23": [6.15, 6.33, 6.13], "O24": [5.36, 10.74, 5.59], "O25": [3.48, 8.51, 4.7], "O26": [8.58, 3.46, 3.26], "O27": [1.55, 10.95, 1.4], "O28": [8.72, 2.81, 9.04], "O29": [8.7, 8.13, 2.75], "O30": [2.65, 4.91, 3.05], "O31": [4.94, 8.17, 7.07], "O32": [1.84, 6.01, 9.26], "O33": [10.25, 10.26, 3.14], "O34": [4.23, 5.68, 8.46], "O35": [10.91, 2.48, 7.53], "O36": [5.1, 2.55, 6.89], "O37": [10.17, 9.68, 0.49], "O38": [9.34, 7.13, 9.93], "O39": [0.26, 6.91, 0.8], "O40": [6.67, 3.71, 5.25], "O41": [6.74, 1.2, 0.63], "O42": [2.88, 9.31, 10.65], "O43": [2.73, 1.71, 7.47], "O44": [11.11, 8.79, 5.41], "O45": [5.82, 2.89, 9.52], "O46": [7.45, 5.16, 7.65], "O47": [3.3, 1.69, 4.91], "O48": [8.9, 10.67, 8.82], "O49": [8.42, 9.99, 5.31], "O50": [7.3, 6.3, 1.31], "O51": [4.2, 1.84, 1.37], "O52": [4.95, 10.31, 0.23], "O53": [2.67, 10.22, 6.71], "O54": [0.58, 3.67, 9.79], "O55": [10.02, 5.3, 8.28], "O56": [1.89, 4.13, 7.5], "O57": [6.98, 10.3, 2.7], "O58": [10.8, 6.26, 3.55], "O59": [3.26, 3.32, 9.47], "O60": [7.68, 5.84, 3.73], "O61": [0.97, 5.72, 5.89], "O62": [1.43, 8.18, 2.59], "O63": [10.82, 11.07, 6.74], "O64": [1.62, 10.93, 4.31], "O65": [6.15, 3.85, 2.23], "O66": [8.93, 6.74, 6.02], "O67": [0.88, 9.55, 8.85], "O68": [3.35, 6.85, 1.35], "O69": [7.35, 7.69, 8.48], "O70": [3.64, 5.91, 5.79], "O71": [7.95, 9.17, 10.67], "O72": [3.68, 9.83, 2.31], "Ti73": [6.67, 10.25, 0.93], "Ti74": [4.72, 7.19, 5.14], "Ti75": [4.5, 4.93, 2.55], "Ti76": [3.33, 4.97, 10.17], "Ti77": [9.33, 1.34, 7.91], "Ti78": [10.54, 7.0, 5.12], "Ti79": [0.19, 1.1, 2.45], "Ti80": [3.29, 0.39, 0.86], "Ti81": [7.06, 7.41, 10.6], "Ti82": [7.59, 5.26, 5.56], "Ti83": [10.26, 8.7, 2.05], "Ti84": [9.67, 3.01, 10.75], "Ti85": [5.87, 6.61, 8.03], "Ti86": [2.47, 3.14, 3.86], "Ti87": [4.48, 9.92, 6.96], "Ti88": [2.62, 5.83, 7.33], "Ti89": [1.63, 6.22, 1.99], "Ti90": [8.24, 2.57, 4.84], "Ti91": [4.11, 8.37, 0.59], "Ti92": [1.15, 9.03, 7.07], "Ti93": [7.24, 4.03, 9.18], "Ti94": [2.43, 9.41, 3.56], "Ti95": [5.74, 2.72, 0.76], "Ti96": [8.95, 6.79, 8.0], "Ti97": [1.48, 10.5, 10.35], "Ti98": [6.82, 10.24, 4.49], "Ti99": [10.8, 4.31, 6.84], "Ti100": [9.6, 9.2, 9.55], "Ti101": [10.9, 5.87, 10.48], "Ti102": [1.59, 2.42, 8.87], "Ti103": [5.2, 2.29, 5.07], "Ti104": [4.44, 1.93, 8.4], "Ti105": [7.01, 7.44, 2.92], "Ti106": [10.11, 10.49, 5.02], "Ti107": [7.96, 4.62, 2.05], "Sn108": [1.69, 1.22, 5.97]}}, "gap_in_hse06_ev": 4.23, "gap_in_r2scan_ev": 2.96, "levels": [{"charges": "+1/0", "above_valence_edge_in_hse06_ev": 1.11, "below_conduction_edge_in_hse06_ev": 3.13, "above_valence_edge_in_r2scan_ev": 0.42, "notes_on_hse06": ["Here a carrier lies mainly on the film's atoms beyond the defect's first neighbours at charge +1, in a trap that the film has anyway or that the defect made."]}, {"charges": "0/−1", "above_valence_edge_in_hse06_ev": 3.63, "below_conduction_edge_in_hse06_ev": 0.6, "above_valence_edge_in_r2scan_ev": 2.97, "notes_on_hse06": ["Here a carrier lies mainly on the film's atoms beyond the defect's first neighbours at charge −1, in a trap that the film has anyway or that the defect made."]}, {"charges": "−1/−2", "above_valence_edge_in_hse06_ev": 4.31, "below_conduction_edge_in_hse06_ev": -0.08, "above_valence_edge_in_r2scan_ev": 3.33, "notes_on_hse06": ["Here it lies above the conduction edge, so charge −2 is at best metastable.", "Here a carrier lies mainly on the film's atoms beyond the defect's first neighbours at charge −1, in a trap that the film has anyway or that the defect made."]}], "vertical_levels": [{"from_charge": "−2", "to_charge": "−1", "above_valence_edge_in_hse06_ev": 2.75, "below_conduction_edge_in_hse06_ev": 1.48}], "states_in_hse06": [{"charge": "+1", "unpaired_electrons": 1, "carriers": "some trapped elsewhere in the film", "lowest_of_the_charges_tried_at_fermi_levels": "below 1.11 eV", "formation_energy_in_r2scan_ev": 4.24, "correction_included_in_hse06_ev": 0.11, "bonds_of_the_added_Sn": "O at 2.01, O at 2.07, O at 2.07, O at 2.09, O at 2.10, O at 2.13, O at 2.50 Å", "atoms_with_most_spin": [{"atom": "O56", "spin": 0.63, "from_the_added_atom_angstrom": 3.6, "bonds": "Ti at 1.94, Ti at 2.09, Ti at 2.22 Å"}, {"atom": "O32", "spin": 0.36, "from_the_added_atom_angstrom": 5.7, "bonds": "Ti at 1.98, Ti at 2.04, Ti at 2.07 Å"}], "other_minima": [{"uncorrected_energy_over_this_in_hse06_ev": 0.64, "unpaired_electrons": 1, "carriers": "on or beside the defect"}], "unpaired_electrons_tried_in_either_method": [1], "starts": {"HSE06": 3, "r²SCAN": 9}, "largest_force_ev_per_angstrom": 0.023, "relaxed_positions_of_atoms_that_moved_over_0.15_angstrom": {"O2": [4.37, 3.71, 3.86], "O17": [1.68, 5.05, 0.58], "O18": [1.33, 3.07, 5.26], "O24": [5.33, 10.52, 5.63], "O32": [1.76, 5.81, 9.08], "O35": [10.85, 2.56, 7.63], "O47": [3.45, 1.75, 4.77], "O56": [1.89, 4.18, 7.67], "Ti103": [5.22, 2.47, 5.02], "Sn108": [1.82, 1.11, 5.87]}}, {"charge": "0", "unpaired_electrons": 0, "lowest_of_the_charges_tried_at_fermi_levels": "above 1.11 eV and below 3.63 eV", "formation_energy_in_r2scan_ev": 4.65, "bonds_of_the_added_Sn": "O at 2.02, O at 2.08, O at 2.08, O at 2.10, O at 2.10, O at 2.13, O at 2.46 Å", "unpaired_electrons_tried_in_either_method": [0], "starts": {"HSE06": 1, "r²SCAN": 7}, "largest_force_ev_per_angstrom": 0.029, "relaxed_positions_of_atoms_that_moved_over_0.15_angstrom": {"O24": [5.33, 10.52, 5.64], "O47": [3.45, 1.74, 4.79], "Ti103": [5.24, 2.46, 5.04], "Sn108": [1.8, 1.1, 5.87]}}, {"charge": "−1", "unpaired_electrons": 1, "carriers": "some trapped elsewhere in the film", "lowest_of_the_charges_tried_at_fermi_levels": "above 3.63 eV", "formation_energy_in_r2scan_ev": 7.63, "correction_included_in_hse06_ev": -0.04, "bonds_of_the_added_Sn": "O at 2.01, O at 2.07, O at 2.08, O at 2.09, O at 2.10, O at 2.13, O at 2.42 Å", "atoms_with_most_spin": [{"atom": "Ti93", "spin": 0.81, "from_the_added_atom_angstrom": 6.5, "bonds": "O at 1.93, O at 1.94, O at 1.98, O at 1.99, O at 2.09 Å"}], "other_minima": [{"uncorrected_energy_over_this_in_hse06_ev": 0.32, "unpaired_electrons": 1}], "unpaired_electrons_tried_in_either_method": [1], "starts": {"HSE06": 2, "r²SCAN": 12}, "largest_force_ev_per_angstrom": 0.029, "relaxed_positions_of_atoms_that_moved_over_0.15_angstrom": {"O24": [5.33, 10.52, 5.64], "O47": [3.46, 1.74, 4.82], "Ti103": [5.24, 2.46, 5.08], "Sn108": [1.8, 1.11, 5.89]}}, {"charge": "−2", "unpaired_electrons": 0, "carriers": "on or beside the defect", "formation_energy_in_r2scan_ev": 10.96, "correction_included_in_hse06_ev": -0.05, "bonds_of_the_added_Sn": "O at 2.19, O at 2.20, O at 2.26, O at 2.28, O at 2.44, O at 2.50 Å", "other_minima": [{"uncorrected_energy_over_this_in_hse06_ev": -0.35, "unpaired_electrons": 2, "carriers": "some trapped elsewhere in the film"}], "unpaired_electrons_tried_in_either_method": [0, 2], "starts": {"HSE06": 2, "r²SCAN": 20}, "largest_force_ev_per_angstrom": 0.029, "relaxed_positions_of_atoms_that_moved_over_0.15_angstrom": {"O2": [4.45, 3.87, 4.01], "O18": [1.37, 3.62, 5.07], "O21": [1.48, 2.32, 2.68], "O24": [5.31, 10.53, 5.63], "O30": [2.71, 4.95, 2.88], "O33": [10.08, 10.23, 3.08], "O43": [2.83, 1.76, 7.59], "O47": [3.61, 1.79, 4.57], "O53": [2.7, 10.1, 6.81], "O57": [6.82, 10.34, 2.73], "O61": [0.92, 5.92, 6.08], "O63": [10.64, 10.89, 6.77], "O64": [1.58, 10.66, 4.03], "O72": [3.72, 9.74, 2.17], "Ti86": [2.53, 3.28, 3.82], "Ti94": [2.5, 9.27, 3.41], "Ti103": [5.28, 2.47, 5.01], "Sn108": [1.81, 1.12, 5.76]}}]}